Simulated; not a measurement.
{"formula": "HfPd3", "space_group": "P6_3/mmc", "property": "relaxed structure and ground state", "method": {"name": "PBE", "program": "dft", "in_general": "The crystal is relaxed with density functional theory in a plane-wave PAW code, using PBE, a GGA functional, with spin. DFT starts from a learned potential's guess (PET-MAD or PET-OMat) where that lies near the starting structure, and from the starting structure too where the guess goes far. A few collinear magnetic orders are tried wherever a moment survives, and the relaxation keeps the starting symmetry unless such an order lowers it. All this is at 0 K, for perfectly ordered crystals, without zero-point energy, spin–orbit coupling, a Hubbard U or long-range dispersion forces."}, "structure": {"cell": {"a": 5.668, "c": 9.303}, "sites": [["Hf", "2a", 0, 0, 0], ["Hf", "2c", "1/3", "2/3", 0.25], ["Pd", "6g", 0.5, 0, 0], ["Pd", "6h", 0.831, 0.662, 0.25]], "relaxed_in": "PBE", "starting_structure": "a measured one from the Crystallography Open Database", "before_relaxation": {"space_group": "P6_3/mmc", "cell": {"a": 5.595, "c": 9.192}, "sites": [["Hf", "2a", 0, 0, 0], ["Hf", "2c", "1/3", "2/3", 0.25], ["Pd", "6g", 0.5, 0, 0], ["Pd", "6h", 0.833, 0.666, 0.25]]}}, "values": {"volume_Å3_per_atom": 16.18, "density_g_per_cm3": 12.77, "formation_energy_eV_per_atom": -0.863, "band_gap_eV": 0.0, "magnetic_order": "none"}, "measured": ["Measured at an unlisted temperature: a = 5.595 Å and c = 9.192 Å (Transactions of the Metallurgical Society of AIME 215, 976, 1959; COD 1523506). The relaxed volume is 3.9% larger. In the measured cell, the relaxed fractional coordinates put every atom within 0.02 Å of its measured place."], "notes_on_the_results": {"notes": ["Relaxed HfPd₃: space group P6_3/mmc, 16 atoms in the primitive cell, 16.18 Å³ per atom, 12.77 g/cm³", "Neighbours: Hf1 has 12 Pd (6 at 2.83 and 6 at 2.86 Å) [cuboctahedron]. Hf2 has 12 Pd (6 at 2.83 and 6 at 2.84 Å) [anticuboctahedron]. Pd1 has 4 Hf (2 at 2.83 and 2 at 2.84 Å) and 8 Pd (4 at 2.83 and 4 at 2.84 Å) [cuboctahedron]. Pd2 has 8 Pd (2 at 2.79, 4 at 2.84 and 2 at 2.87 Å) and 4 Hf (2 at 2.83 and 2 at 2.86 Å) [anticuboctahedron].", "Formation energy: −0.863 eV per atom, from hcp Hf (space group P6_3/mmc) and fcc Pd (space group Fm-3m).", "Magnetism: no moments. No lower state came from starting with parallel spins.", "Band gap (PBE): none, so it is a metal. Its electrons could fill whole bands, but these overlap the next by at least 1.04 eV. The density of states at the Fermi level, averaged over about 0.1 eV, is 0.16 per eV per atom."]}, "run_times": {"this_calculation": ["PBE single point, 5 runs (16 atoms): from 12 s (144 k-points, light settings) to 33 s (486 k-points) on 4 vCPUs (Intel Xeon), summing to 1.8 min.", "PBE relaxation (16 atoms, 196 k-points, 5 steps): 36 s on 4 vCPUs (Intel Xeon).", "PBE single point with band energies (16 atoms, 245 k-points, bands at 90 k-points): 9 s on 16 vCPUs (AMD EPYC).", "Together these used 12 vCPU-minutes."]}}